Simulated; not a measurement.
{"formula": "TlCeMgCl6", "space_group": "P-31c", "property": "band gap", "method": {"name": "HSE06, without phonons or spin–orbit coupling", "program": "dft", "known_error": "We have no test on such magnets, and in our tests on 44 magnetic insulators of 3d metals HSE06 missed the measured gap by 0.7 eV on average."}, "notes": ["The least direct gap is taken within one spin.", "Spin–orbit coupling, which is left out, may narrow this gap.", "In our tests on 202 insulators with thallium, it took 0.15 eV off the gap in the median, and up to 1.0.", "The remaining notes are on the crystal's structure and ground state.", "r²SCAN+U can choose the wrong magnetic order, or give one to a crystal that really has none."], "caution": "The crystal's structure or ground state is in some doubt; see the notes after the results.", "structure": {"cell": {"a": 6.94, "c": 13.631}, "sites": [["Tl", "2b", 0, 0, 0], ["Ce", "2c", "1/3", "2/3", 0.25], ["Mg", "2d", "2/3", "1/3", 0.25], ["Cl", "12i", 0.0274, 0.3837, 0.6418]], "relaxed_in": "r²SCAN+U (U = 1 eV on Ce)", "starting_structure": "a calculated one from the Alexandria database"}, "values": {"band_gap_eV": 4.83, "gap_type": "indirect, but nearly direct", "valence_top_at": "Γ", "conduction_bottom_at": "M", "least_direct_gap_eV": 4.84, "least_direct_gap_at": "M", "band_gap_with_spin_orbit_eV": null, "sizes_of_the_largest_moments_within_atomic_spheres_μB": {"Ce": 0.98}}, "ground_state": {"method": "r²SCAN+U", "program": "dft", "energy_above_hull_meV_per_atom": 47, "band_gap_eV": 2.15, "band_gap_with_spin_orbit_eV": 2.06, "magnetic_order": "ferromagnetic", "kind_of_order_is_decided_in_this_method": false}, "notes_on_the_results": {"notes": ["Both edges belong to the majority spin.", "HSE06 with spin–orbit coupling isn't set up here for magnets. The change that the coupling makes in r²SCAN+U would leave a gap of 4.74 eV, but what it does to this partly filled shell there needn't hold in HSE06.", "The remaining notes are on the crystal's structure and ground state.", "The magnetic order is undecided, since the lowest states are too close to rank with confidence."]}, "run_times": {"this_property": ["HSE06 single point with band energies (18 atoms, 18 k-points, bands at 2 k-points, spin-polarised): 4.7 min on 16 vCPUs (Intel Xeon)."]}}